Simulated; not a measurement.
{"formula": "Na4Ca2SnP4", "space_group": "Cc", "property": "refractive index and optical absorption", "method": {"name": "r²SCAN+rVV10 by independent particles, moved to HSE06's gap, without excitons, local fields, phonons or spin–orbit coupling", "program": "dft", "known_error": "In our tests on 54 crystals with direct gaps over 1.2 eV, it missed the refractive index measured below the gap by 3% on average, while Abbe numbers were about a quarter too high, and absorption near the edge was often only half the measured."}, "notes": ["The onsets share the error of HSE06's gap. In our tests on 150 semiconductors to which it gave 1 to 4 eV, HSE06 missed the measured gap by 0.3 eV on average, and was up to about 1 eV too narrow in ionic ones.", "The remaining notes are on the crystal's structure and ground state.", "The gap in r²SCAN+rVV10 is typically 20 to 30% too narrow, by our tests."], "caution": "Some of these results are doubtful; see the notes after them.", "values": {"refractive_index_at_long_wavelengths": 2.58, "electronic_permittivity": 6.64, "refractive_index_at_589_nm": 2.89, "refractive_index_at_589_nm_by_polarisation": {"at 3° from a": 2.84, "along b": 2.91, "nearly perpendicular to the ab plane": 2.92}, "birefringence_at_long_wavelengths": 0.063, "birefringence_at_589_nm": 0.079, "abbe_number": null, "onset_of_direct_absorption_at_1_per_μm_eV": 1.86, "onset_above_band_gap_eV": 0.3, "onset_of_direct_absorption_at_10_per_μm_eV": 2.9, "direct_absorption_at_589_nm_per_μm": 2.4, "efficiency_of_an_ideal_solar_cell_0.5_μm_thick_by_direct_absorption_percent": 23.5}, "structure": {"cell": {"a": 9.33, "b": 16.184, "c": 7.074, "beta": 92.34}, "sites": [["Na", "4a", 0, 0.0726, 0], ["Na", "4a", 0.0786, 0.4241, 0.5525], ["Na", "4a", 0.0862, 0.231, 0.6968], ["Na", "4a", 0.2945, 0.3556, 0.0249], ["Ca", "4a", 0.2838, 0.0265, 0.6963], ["Ca", "4a", 0.4967, 0.236, 0.7055], ["Sn", "4a", 0.296, 0.1671, 0.3157], ["P", "4a", 0.0058, 0.4107, 0.955], ["P", "4a", 0.0725, 0.0916, 0.4075], ["P", "4a", 0.2843, 0.3114, 0.4295], ["P", "4a", 0.294, 0.1617, 0.96]], "relaxed_in": "r²SCAN+rVV10", "starting_structure": "a calculated one from the Materials Project"}, "ground_state": {"method": "r²SCAN+rVV10", "program": "dft", "energy_above_hull_meV_per_atom": 0, "magnetic_order": "none"}, "notes_on_the_results": {"notes": ["Every transition is moved up by 0.44 eV, which makes the least direct gap 1.56 eV, as in HSE06. That is also its band gap.", "The transition across r²SCAN+rVV10's least direct gap, at Γ, is weak: its Kane energy 2|p|²/m is 0.72 eV, as a mean over polarisations. The first transition at that point whose mean Kane energy is 1 eV or more lies 0.30 eV higher.", "Some polarisation reaches 1 per μm at 1.61 eV, and at 1.91 eV all of them do, a spread of 0.30 eV. The first polarisation lies nearly perpendicular to the ab plane and the last along b, 90° apart.", "Up to 9 eV, the mean ε₂, smoothed by 0.1 eV, has a peak of 12 at 4.6 eV.", "Light of 589 nm lies above the direct gap, so the index there is the real part of a complex one, which we haven't tested and which can change fast with the wavelength. The mean index rises by 0.2258 from 656 to 486 nm, for an Abbe number of 8.4, which doesn't count, since the crystal absorbs at or near those wavelengths.", "Sunlight (AM1.5G) offers 26.9 mA/cm² above the band gap of 1.56 eV, of which a film 500 nm thick on a mirror, with no reflection at its front, absorbs 20.4. With only the radiative loss of a perfect absorber with that gap, a film's efficiency would be 23.5%."]}, "run_times": {"this_property": ["HSE06 single point with band energies (22 atoms, 36 k-points, bands at 5 k-points): 38 s on 32 vCPUs (Intel Xeon).", "r²SCAN+rVV10 single point with independent-particle optics (22 atoms, 36 k-points, 208 bands, k·p interpolation between the k-points): 55 s on 16 vCPUs (Intel Xeon).", "r²SCAN+rVV10 single point with independent-particle optics (22 atoms, 36 k-points, 1 k-point for the optics, 53 empty bands): 47 s on 16 vCPUs (Intel Xeon).", "Together these used 47 vCPU-minutes."]}}